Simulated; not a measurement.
{"film": "amorphous In–Zn oxide (In:Zn = 5:1)", "defect": "an oxygen vacancy", "series": "Oxygen vacancies in amorphous In–Zn oxide (In:Zn = 5:1), from site to site", "method": "Plane-wave PAW DFT in our DFT code, at the one k-point (¼, ¼, ¼) and at the film's own fixed lattice. r²SCAN found the structures, with the middle of a smooth cutoff at 330 eV in the searches and then at 540 eV. HSE06, DD-PBE0 and HISS are single points at those structures, at 510 eV. DD-PBE0 has 1/ε∞ = 0.244 of exact exchange, by the film's calculated ε∞, and HISS is a double range-separated hybrid. An even number of electrons was relaxed without spin, and then tested for a lower magnetic state in r²SCAN, but in the hybrids only at saddles with a narrow gap. \"HSE06, relaxed\" is no single point, but has each structure converged again in HSE06. At each charge DFT relaxed starting structures about the site, and for a full shell that stayed there a learned potential proposed more. The lowest form at the site was taken, which needn't be the lowest in the cell. Where hops were searched, it then settled, step by step, into any lower minimum that it reaches with its electrons kept, either over less than 0.2 eV or, if that minimum is no hop away, by a way no higher than its lowest hop. Values are for the settled form unless they say otherwise. A vacancy lies at that O site of the perfect film which is left over when all O are matched to those by the least movement, so it can move while trapped electrons stay on some of the same metals. An ionised one often settles at another site, and its main level then includes that move. Annealing, which wasn't done, would let an ionised one find lower sites and the glass close up further about it, and so raise its levels. A formation energy has the Fermi level at the conduction edge, counts O from ½O₂ and H from ½H₂ at rest, and has Kumagai and Oba's correction for a charge's images. A level (q/q′) is the Fermi level at which those charges tie. Levels are counted from the same method's conduction edge in the perfect cell, with its atoms at rest, so a negative one is in the gap and a positive one in the band. That edge is at Γ, from a 2×2×2 mesh. Electrons that spread over more than a quarter of the atoms are the band's, and give no value. Atoms' shares and charges, lengths and harmonic wavenumbers are r²SCAN's. A free energy adds the ideal gas and three modes for each atom that comes or goes, and no other change in the film's vibrations or edges. To see whether the glass itself had relaxed, each full shell's form was undone, with any missing O put back in the best of up to 25 holes. A form one hop away wasn't, and may include such a gain. It's the end of one of the lowest few hops, and others may end lower. In, Ga and Zn count as bonded to O within 2.65, 2.35 and 2.5 Å, and to H within 2.45, 2.2 and 2.25. A bond to O is broken or made if it passes that by 0.15 Å on both sides. Coordinates are in Å from the O, the vacant site, the H or the middle of two H.", "film's_making": "The film is modelled by 7 cubic, periodic and stoichiometric cells of 174 atoms, with no surface and no hydrogen of their own. A learned potential cooled each from a melt, at 30 K/ps from 1,900 to 700 K, at no pressure. Most compositions were cooled more slowly, but those like this one then tend to crystallise. 1 more of this film's cells was dropped for beginning to crystallise. r²SCAN relaxed the cells to zero pressure, though a cube keeps a shear stress of about 1 GPa, and aged them: it put a vacancy (neutral, and +2) or a proton at each O, or a hydride beside each metal atom, relaxed, undid that and relaxed again, and kept any form that was over 0.04 eV lower with no O–O or metal–metal bond. A wider search can still find lower ones. A sputtered or ALD film isn't made so, and its structure may differ.", "known_errors": "At 34 sites r²SCAN's search was repeated with twice the effort and another seed. Of their 60 forms, 49 kept their energy within 0.05 eV. Seven came out lower, by up to 0.4 eV (about 30% of r²SCAN's gap), and four higher, by up to 0.75. Forms in five compositions were relaxed again in cells eight times as large, in r²SCAN at the lower cutoff and with no new search. Some bare vacancies then gave their electrons to the band, and fell by 0.4 to 1.5 eV (30% of r²SCAN's gap or more), so the small cell can hold forms that a film wouldn't. They were all three neutral ones whose filled level lay within 0.3 eV of the conduction edge, three of 13 from there to 0.7, and seven of nine at +1 within 0.6, but none of 13 deeper forms. With electrons kept at the defect, 39 levels moved by 0.05 eV (root mean square; 4% of that gap), and 81 formation energies by 0.06, but 20 others, in which more than five atoms move over 0.5 Å, by 0.18 (15%). At the same structures, 16 r²SCAN levels differed in VASP by 0.04 eV, and 40 formation energies by 0.07 (root mean squares; 3 and 5% of the gap). From each method's conduction edge, 29 levels lay on average 0.57 eV higher in r²SCAN than in the RPA with G₀W₀'s edge, and 0.40 higher in HSE06 (19 and 14% of G₀W₀'s gap). DD-PBE0's and HISS's differed from the RPA's by 2 and 5% of it (root mean squares), though their gaps are 17% wider. Where the ionised vacancy barely stays at its site, how far it settles depends on the search. ", "lab_check": "We found no measured thermodynamic level or formation energy of this defect in an amorphous film, so those and their trends with composition are unchecked. In crystalline ZnO, each method makes the vacancy deep, with no stable +1 charge, as is observed. Its filled level's depth there was 32% (1.0 eV) less than its absorption peak's energy in HSE06, which misses our bar of 0.8 eV, and 9 to 11% less in DD-PBE0 and HISS. With no bar set, 53 neutral vacancies' filled levels in amorphous InGaZnO₄ were compared with the mean optical depths of states in two sorts of transistor, which were put down to vacancies only by comparison with DFT. On average HSE06's were 17 and 31% too shallow, DD-PBE0's 36 and 13% too deep, and HISS's within 15%. HSE06's gap of amorphous InGaZnO₄ is 21% under measured ones, and DD-PBE0's and HISS's are 8 to 9% over.", "cell": {"atoms": "In60 Zn12 O102", "side_Å": 13.24, "film's_density_g/cm³": 6.63}, "site": "cell 3, site 94 (In4), an O that was chosen at random, apart from its cell's others", "that_O_in_the_perfect_film": {"its_metals_(and_how_many_O_each_has)": "In at 2.16 Å (5 O), In at 2.18 Å (5 O), In at 2.26 Å (6 O), In at 2.45 Å (6 O)", "Bader_charge_e": -1.28, "electron's_potential_energy_over_the_mean_at_O_eV": 0.23, "atoms_within_3.5_Å_xyz": "O 0.00 0.00 0.00; In 0.63 -1.99 0.56; In 1.86 1.02 -0.51; In -1.87 -0.74 -1.05; In -1.04 2.20 0.24; O 1.84 1.36 1.56; O -1.01 -2.59 -0.54; O -1.49 0.84 -2.36; O -2.75 1.00 0.05; O 0.71 2.72 -0.87; O 2.98 -0.72 -0.89; O -1.84 -1.45 2.27; O 2.35 -1.50 1.80"}, "cell's_gap_eV": {"r²SCAN": 0.94, "HSE06": 1.91, "DD-PBE0": 2.54, "HISS": 2.8, "HSE06, relaxed": 2.0}, "calculated_static_permittivity_in_the_correction": 15.4, "charges": [{"charge": "+2", "starting_structures": "25, of which 1 went to another place or bonding", "film's_change": {"furthest_move": "O by 0.98 Å", "move_over_0.5_Å": "5 O, 1 In and 1 Zn", "bonds_broken": "3 In–O and 1 Zn–O", "bonds_made": "6 In–O and 1 Zn–O"}, "atoms_within_3.5_Å_xyz": "O -0.92 -2.09 -0.21; In 0.98 -2.13 0.46; In 2.04 1.11 -0.63; O 1.56 1.14 1.45; In -2.11 -0.79 -1.20; O 0.51 2.35 -0.98; In -1.15 2.40 0.31; O -2.60 0.95 0.08; O 2.49 -0.90 -0.86; O -1.59 0.79 -2.42; O -2.02 -1.47 2.38", "formation_energy_eV": {"r²SCAN": 1.76, "HSE06": 1.74, "DD-PBE0": 2.32, "HISS": 2.7, "HSE06, relaxed": 1.86}, "of_which_the_images'_correction_in_r²SCAN_eV": 0.27, "a_lower_form_one_hop_away": {"hop": "the vacancy moves", "barrier_in_r²SCAN_eV": 0.27, "formation_energy_eV": {"r²SCAN": 1.41, "HSE06": 1.44, "DD-PBE0": 2.02, "HISS": 2.45, "HSE06, relaxed": 1.55}}}, {"charge": "+1", "starting_structures": "1, of which 1 gave electrons to the conduction band", "no_form": "r²SCAN found none here, and the hybrids weren't tried."}, {"charge": "0", "starting_structures": "54, of which 50 gave electrons to the conduction band and 4 went to another place or bonding", "no_form": "r²SCAN found none here, and the hybrids weren't tried."}], "level_(+2/0)_from_the_conduction_edge_eV": "None was found: in r²SCAN no starting structure held further electrons at the defect while that stayed at its site, so there it's a shallow donor.", "note_on_the_runs": "A run of rough relaxations has up to four, with the time of all and the steps of the longest.", "run_times": ["rough r²SCAN relaxations of a search, in our DFT code, 21 runs (173 to 174 atoms): 53 to 479 s each on 8 vCPUs (AMD EPYC, Intel Xeon).", "relaxations with a learned potential, and not DFT (173 atoms): 6 s on one shared H100.", "rough r²SCAN relaxations of a search, in our DFT code, 10 runs (173 atoms): 121 to 2,899 s each on 4 vCPUs (AMD EPYC, Intel Xeon).", "r²SCAN relaxation and single point, in our DFT code, 3 runs (173 to 174 atoms): 175 to 267 s each on 8 vCPUs (AMD EPYC, Intel Xeon).", "single points in HSE06, DD-PBE0, HISS, with the search for lower states, in our DFT code, 2 runs (173 to 174 atoms): 42 to 49 s each on one H100.", "HSE06 relaxation and single point, in our DFT code, 2 runs (173 to 174 atoms): 23 to 38 s each on one H100.", "the molecule O₂ in each method, in our DFT code (2 atoms): 76 s on one H200.", "r²SCAN force constants by finite differences, in our DFT code (174 atoms): 252 s on 8 vCPUs (AMD EPYC).", "single points in r²SCAN, HSE06, DD-PBE0, HISS, with the search for lower states, in our DFT code (174 atoms): 148 s on one H100.", "single points in HSE06, with the search for lower states, in our DFT code (174 atoms): 44 s on one H100."]}